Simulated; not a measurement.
{"material": "amorphous Ta₈₄Si₁₆ oxide", "family": "optical oxide films and glasses", "design": {"base": "Ta", "second": "Si", "second_percent": 16, "third": null, "third_percent": 0, "fourth": null, "fourth_percent": 0}, "nominal_atomic_percent": {"O": 70.76, "Si": 4.68, "Ta": 24.56}, "method": "One cell of this glass, which learned potentials quenched from the melt and DFT then relaxed. One cell's values scatter about the glass's. Springs kept the hot anions from pairing. So fast a quench leaves more disorder than a real glass has, and the composition may really crystallise or unmix. VASP then calculated the cells in r²SCAN+rVV10 at one k-point, without spin. A learned potential proposes how the ions follow a strain or a field, and directions in which it slides are pinned. That can leave one cell's modulus a fifth too high. The moduli are Voigt's averages, an upper bound. Neighbours are counted within 1.32 times the cation's usual distance to its three nearest anions, and their means are over the cations. The mean bond length averages each kind of bond's median. The formation energy is from the elements' crystals and molecules, with no correction. The electrons' responses are plain r²SCAN's. The spectrum is of independent electrons on a finer mesh, with the empty bands raised by HSE06's shift. Tauc's line is fitted where α is 30,000 to 200,000 per cm, and no gap is given where it ends well below the cells' lowest transitions. The index is at 633 nm, from ε∞ in a finite field, with that spectrum's dispersion.", "check_against_measurements": {"summary": "Against measurements on dense films and bulk glasses of oxides and oxynitrides, this method's mean error, and its root-mean-square error in a change, were: density 1% low and 5% (45 cases); Young's modulus 18% low and 21% (29 cases); index 1% high and 3% (34 cases); dielectric constant κ 3% low and 37% (76 cases); Tauc gap 13% low and 23% (31 cases, and 1 with no value). Over amorphous materials of all sorts, they were 1% high and 2% for 50 bond lengths, and 1% high and 13% for 53 coordination numbers. No formation energy or thermal conductivity was compared.", "properties": {"density": {"bar": "met", "least_change_taken_as_resolved": "12%"}, "Young's modulus": {"bar": "missed, with an error in a change of 21% (23% among films), against a bar of 11% and 64% for predicting no change", "least_change_taken_as_resolved": "26%"}, "refractive index": {"bar": "missed, with an error in a change of 4.1% among films, against a bar of 3.5% and 19% for predicting no change", "least_change_taken_as_resolved": "7%"}, "dielectric constant κ": {"bar": "missed, with an error in a change of 37% (45% among films), against a bar of 15% and 90% for predicting no change", "least_change_taken_as_resolved": "57%"}, "Tauc gap": {"bar": "missed, with an error in a change of 23%, against a bar of 9% and 39% for predicting no change", "least_change_taken_as_resolved": "26%"}, "mean bond length": {"bar": "missed, with an error in a change of 2.7% among films, against a bar of 2% and 22% for predicting no change", "least_change_taken_as_resolved": "4%"}, "mean coordination number": {"bar": "missed, with an error in a change of 13% (15% among films), against a bar of 10% and 69% for predicting no change", "least_change_taken_as_resolved": "17%"}}}, "atoms_in_the_cell": {"O": 70, "Si": 5, "Ta": 24}, "density_g_per_cm3": 6.073, "youngs_modulus_gpa": 68.736, "mean_coordination": 5.103, "mean_bond_length_angstrom": 1.896, "formation_energy_ev_per_atom": -2.986, "static_dielectric_constant": 11.436, "refractive_index": 1.905, "tauc_gap_ev": 4.796, "bulk_modulus_gpa": 52.716, "shear_modulus_gpa": 26.794, "electronic_dielectric_constant": 3.497, "hse06_gap_between_levels_at_gamma_ev": 4.746, "failures": [], "structure_from_the_learned_potential": {"cubic_cell_side_angstrom": 11.554, "positions_angstrom": {"O": [[7.754, 3.349, 6.005], [5.023, 8.174, 2.544], [8.329, 5.425, 7.928], [2.642, 7.869, 10.834], [7.857, 8.883, 6.564], [2.271, 6.927, 2.973], [7.368, 7.343, 3.125], [4.756, 9.882, 11.263], [2.987, 0.643, 7.737], [2.151, 5.003, 1.181], [5.107, 7.498, 9.901], [9.089, 6.947, 5.303], [4.12, 7.315, 5.21], [4.292, 11.076, 2.99], [9.143, 2.419, 8.415], [7.004, 1.529, 10.348], [11.075, 3.484, 10.53], [2.655, 11.008, 4.923], [2.698, 9.335, 1.715], [4.124, 5.049, 4.383], [11.083, 6.512, 3.384], [5.094, 3.921, 6.33], [0.585, 1.364, 5.776], [9.763, 6.176, 10.084], [5.868, 0.706, 1.359], [6.491, 3.565, 3.798], [1.286, 0.887, 3.105], [0.977, 9.668, 3.494], [9.84, 7.595, 7.788], [0.209, 1.677, 0.696], [0.407, 7.454, 0.764], [7.579, 1.349, 3.309], [3.136, 2.339, 5.497], [5.604, 3.278, 0.371], [2.364, 4.841, 6.265], [8.814, 4.748, 3.531], [4.635, 5.561, 1.944], [6.316, 9.867, 8.524], [6.909, 10.781, 4.868], [10.452, 9.123, 5.812], [5.137, 1.219, 4.704], [2.782, 2.511, 0.475], [7.138, 10.49, 10.994], [9.634, 8.687, 3.074], [7.25, 5.337, 11.026], [4.987, 10.655, 6.485], [10.91, 5.225, 7.99], [0.525, 3.473, 4.429], [3.971, 3.066, 2.716], [7.998, 8.042, 9.872], [2.213, 11.474, 0.776], [1.063, 3.029, 7.874], [6.779, 1.022, 7.155], [9.607, 2.059, 5.231], [3.487, 6.446, 7.992], [10.005, 2.488, 2.727], [8.862, 11.269, 7.013], [9.182, 6.579, 1.376], [5.947, 6.117, 6.979], [2.443, 10.442, 9.754], [6.386, 3.782, 8.969], [4.31, 0.695, 10.07], [4.099, 4.985, 10.779], [11.114, 4.657, 1.394], [6.878, 9.956, 2.38], [1.724, 1.298, 10.064], [8.65, 3.168, 0.27], [6.919, 7.984, 0.583], [1.708, 5.415, 9.721], [10.358, 11.475, 3.87]], "Si": [[9.658, 6.16, 8.462], [9.262, 8.141, 6.384], [1.71, 1.377, 0.148], [6.596, 8.373, 2.159], [2.884, 0.406, 9.331]], "Ta": [[2.423, 10.859, 2.894], [6.219, 11.513, 3.249], [6.389, 8.922, 10.113], [7.007, 10.595, 6.792], [8.354, 2.961, 3.99], [9.171, 6.633, 3.41], [3.789, 0.37, 6.0], [0.438, 4.243, 9.137], [6.814, 4.474, 7.298], [4.789, 3.162, 4.362], [5.87, 0.286, 11.148], [4.137, 5.795, 6.308], [0.74, 6.206, 1.916], [6.998, 3.391, 10.799], [11.373, 1.606, 4.103], [2.929, 9.611, 11.431], [3.484, 6.452, 9.862], [4.043, 6.742, 3.295], [8.368, 6.742, 11.303], [1.53, 3.176, 5.998], [8.592, 1.595, 6.963], [10.762, 9.691, 4.056], [10.456, 3.083, 0.835], [3.76, 4.09, 0.994]]}}, "structure_relaxed_by_dft": {"cubic_cell_side_angstrom": 11.528, "positions_angstrom": {"O": [[7.724, 3.333, 5.981], [5.013, 8.195, 2.47], [8.315, 5.406, 7.916], [2.625, 7.821, 10.835], [7.84, 8.863, 6.624], [2.249, 6.872, 2.956], [7.324, 7.316, 3.129], [4.737, 9.855, 11.248], [2.989, 0.664, 7.715], [2.115, 5.008, 1.115], [5.092, 7.481, 9.907], [9.062, 6.948, 5.306], [4.033, 7.38, 5.184], [4.299, 11.031, 3.002], [9.089, 2.471, 8.412], [6.98, 1.519, 10.318], [11.054, 3.437, 10.51], [2.638, 10.963, 4.923], [2.709, 9.285, 1.732], [4.318, 5.136, 4.351], [11.059, 6.501, 3.389], [5.077, 3.926, 6.319], [0.603, 1.38, 5.758], [9.785, 6.13, 10.058], [5.844, 0.722, 1.383], [6.485, 3.498, 3.747], [1.304, 0.889, 3.088], [0.974, 9.626, 3.504], [9.862, 7.565, 7.776], [0.169, 1.615, 0.711], [0.362, 7.458, 0.76], [7.608, 1.302, 3.311], [3.151, 2.33, 5.475], [5.568, 3.261, 0.399], [2.412, 4.849, 6.151], [8.787, 4.744, 3.561], [4.571, 5.588, 1.878], [6.291, 9.897, 8.552], [6.904, 10.729, 4.876], [10.415, 9.141, 5.816], [5.155, 1.215, 4.688], [2.736, 2.488, 0.505], [7.121, 10.459, 11.027], [9.586, 8.669, 3.075], [7.246, 5.317, 10.998], [4.975, 10.612, 6.476], [10.891, 5.171, 7.931], [0.538, 3.471, 4.38], [3.901, 3.129, 2.752], [7.982, 7.993, 9.816], [2.198, 11.417, 0.778], [1.132, 3.037, 7.85], [6.756, 1.042, 7.122], [9.611, 2.072, 5.238], [3.476, 6.427, 7.974], [9.982, 2.478, 2.737], [8.856, 11.259, 7.02], [9.154, 6.544, 1.386], [5.958, 6.129, 6.939], [2.457, 10.401, 9.717], [6.327, 3.784, 8.954], [4.287, 0.712, 10.06], [4.08, 4.921, 10.714], [11.06, 4.628, 1.396], [6.911, 9.939, 2.372], [1.698, 1.279, 10.046], [8.602, 3.14, 0.284], [6.937, 7.964, 0.571], [1.681, 5.42, 9.701], [10.333, 11.466, 3.854]], "Si": [[9.662, 6.122, 8.433], [9.25, 8.136, 6.395], [1.675, 1.344, 0.158], [6.599, 8.365, 2.14], [2.87, 0.402, 9.306]], "Ta": [[2.423, 10.81, 2.897], [6.223, 11.483, 3.256], [6.384, 8.895, 10.116], [6.985, 10.582, 6.799], [8.353, 2.946, 3.98], [9.146, 6.632, 3.408], [3.79, 0.367, 5.974], [0.443, 4.217, 9.115], [6.793, 4.465, 7.283], [4.785, 3.177, 4.374], [5.841, 0.281, 11.144], [4.145, 5.855, 6.268], [0.715, 6.184, 1.89], [6.955, 3.378, 10.777], [11.361, 1.608, 4.07], [2.902, 9.577, 11.405], [3.469, 6.421, 9.847], [4.038, 6.779, 3.26], [8.378, 6.717, 11.265], [1.544, 3.187, 5.963], [8.584, 1.608, 6.954], [10.729, 9.675, 4.051], [10.417, 3.05, 0.812], [3.731, 4.074, 0.99]]}}, "run_times": ["melt and quench on the learned potential PET-MAD-S 1.6, 6 runs (96 to 99 atoms): 4,028 to 7,555 s each on 4 vCPUs (AMD EPYC, Intel Xeon).", "r²SCAN+rVV10 relaxation in VASP, 6 runs (96 to 99 atoms): 290 to 2,237 s each on 16 vCPUs (AMD EPYC, Intel Xeon).", "r²SCAN response to a field in VASP, 4 runs (96 to 99 atoms): 1,345 to 3,105 s each on 16 vCPUs (AMD EPYC, Intel Xeon).", "r²SCAN response to a field in VASP (again, by damped steps, as the Born charges had missed their sum rule), 3 runs (96 to 99 atoms): 4,048 to 5,493 s each on 16 vCPUs (AMD EPYC).", "r²SCAN+rVV10 force constants in VASP, 4 runs (96 to 99 atoms): 587 to 906 s each on 16 vCPUs (AMD EPYC, Intel Xeon).", "r²SCAN+rVV10 elastic constants in VASP, 5 runs (96 to 99 atoms): 754 to 1,738 s each on 16 vCPUs (AMD EPYC, Intel Xeon).", "HSE06 levels in VASP, 4 runs (96 to 99 atoms): 194 to 277 s each on 16 vCPUs (AMD EPYC, Intel Xeon).", "r²SCAN optical spectrum in VASP, 4 runs (96 to 99 atoms): 544 to 1,237 s each on 16 vCPUs (AMD EPYC, Intel Xeon).", "r²SCAN+rVV10 elastic constants in VASP, with no result: 1,776 s on 16 vCPUs (AMD EPYC)."]}